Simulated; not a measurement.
{"formula": "PrZn3P3", "space_group": "P6_3/mmc", "property": "phonon spectrum", "method": {"name": "harmonic phonons by finite displacements in r²SCAN", "program": "Our DFT code for the forces and phonopy 4.13 for the interpolation, with our own scripts for the force constants and sums", "known_error": "In our tests of r²SCAN, 11 of 136 crystals with a measured structure had an imaginary mode, and in 7 crystals whose lowest mode was at 20i to 73i cm⁻¹, VASP's lay within 9 cm⁻¹ of it."}, "notes": ["The force constants are from frozen waves at 4 distinct wavevectors, on a superlattice that is at least 8 Å across. The softest waves were calculated again with more k-points.", "The zone's boundary is listed only where a wave doubles the cell.", "The dispersion's lines are in the reciprocal axes of the conventional cell, and run from Γ up to the wave that doubles the primitive cell. A point with * is interpolated, which is least sure for the lowest branches, and can make a real mode imaginary. On a superlattice under 10 Å across, a low mode with * can be off by half or more, as one was in our test of HfVGe. Without the LO–TO splitting, its longitudinal modes may be too low at ζ = 0, and any interpolated point is less sure.", "A negative frequency is an imaginary one.", "Our tests of these vibrations against measurement had no crystal with a partly filled 4f shell in the core.", "The remaining notes are on the crystal's structure and ground state.", "Pr is calculated as trivalent, with its 4f electrons held in the core, so their moment and levels are left out. Its PAW file is pslibrary's, regenerated with an added f projector that was set by agreement with VASP."], "caution": "Some of these results are doubtful; see the notes after them.", "structure": {"cell": {"a": 4.032, "c": 20.11}, "sites": [["Pr", "2a", 0, 0, 0], ["Zn", "2c", "1/3", "2/3", 0.25], ["Zn", "4f", "1/3", "2/3", 0.6308], ["P", "2d", "1/3", "2/3", 0.75], ["P", "4f", "1/3", "2/3", 0.0895]], "relaxed_in": "r²SCAN", "starting_structure": "a measured one from the Crystallography Open Database"}, "values": {"has_imaginary_modes": true, "most_imaginary_frequency_cm-1": -23, "most_imaginary_at": "Γ", "highest_frequency_cm-1": 358, "optical_frequencies_at_gamma_cm-1": [-23, -23, -20, -20, 34, 34, 49, 56, 76, 76, 84, 86, 86, 98, 98, 101, 101, 104, 149, 171, 186, 209, 248, 248, 248, 248, 268, 270, 272, 272, 272, 272, 276, 328, 328, 329, 329, 339, 349], "frequencies_at_zone_boundary_cm-1": {"A": [-21, -21, -21, -21, 22, 22, 22, 22, 42, 42, 64, 64, 81, 81, 81, 81, 100, 100, 100, 100, 130, 130, 180, 180, 248, 248, 248, 248, 262, 262, 272, 272, 272, 272, 272, 272, 328, 328, 328, 328, 346, 346], "M": [57, 59, 68, 68, 76, 78, 87, 94, 94, 99, 101, 102, 103, 104, 113, 122, 136, 145, 151, 154, 174, 175, 208, 210, 232, 234, 234, 237, 262, 263, 280, 280, 297, 307, 311, 322, 326, 330, 339, 339, 343, 343], "L": [58, 58, 68, 68, 77, 77, 89, 89, 99, 99, 101, 101, 103, 103, 117, 117, 142, 142, 152, 152, 174, 174, 208, 208, 233, 233, 236, 236, 263, 263, 280, 280, 301, 301, 317, 317, 328, 328, 339, 339, 343, 343]}, "dispersion_cm-1": {"(ζ, 0, 0)": {"ζ = 0": [-23, -23, -20, -20, 0, 0, 0, 34, 34, 49, 56, 76, 76, 84, 86, 86, 98, 98, 101, 101, 104, 149, 171, 186, 209, 248, 248, 248, 248, 268, 270, 272, 272, 272, 272, 276, 328, 328, 329, 329, 339, 349], "ζ = 1/4*": [48, 49, 50, 56, 62, 71, 72, 78, 84, 91, 93, 96, 99, 107, 111, 114, 116, 124, 131, 137, 138, 145, 172, 176, 221, 250, 251, 255, 262, 263, 268, 269, 282, 284, 293, 294, 326, 334, 335, 335, 335, 336], "ζ = 1/2": [57, 59, 68, 68, 76, 78, 87, 94, 94, 99, 101, 102, 103, 104, 113, 122, 136, 145, 151, 154, 174, 175, 208, 210, 232, 234, 234, 237, 262, 263, 280, 280, 297, 307, 311, 322, 326, 330, 339, 339, 343, 343]}, "(ζ, ζ, 0)": {"ζ = 0": [-23, -23, -20, -20, 0, 0, 0, 34, 34, 49, 56, 76, 76, 84, 86, 86, 98, 98, 101, 101, 104, 149, 171, 186, 209, 248, 248, 248, 248, 268, 270, 272, 272, 272, 272, 276, 328, 328, 329, 329, 339, 349], "ζ = 1/3*": [57, 57, 74, 76, 100, 100, 106, 106, 115, 115, 116, 119, 122, 122, 126, 128, 144, 144, 151, 151, 154, 154, 205, 205, 227, 227, 234, 234, 292, 292, 298, 298, 299, 300, 300, 301, 315, 315, 323, 323, 358, 358], "ζ = 1/2": [57, 59, 68, 68, 76, 78, 87, 94, 94, 99, 101, 102, 103, 104, 113, 122, 136, 145, 151, 154, 174, 175, 208, 210, 232, 234, 234, 237, 262, 263, 280, 280, 297, 307, 311, 322, 326, 330, 339, 339, 343, 343]}, "(0, 0, ζ)": {"ζ = 0": [-23, -23, -20, -20, 0, 0, 0, 34, 34, 49, 56, 76, 76, 84, 86, 86, 98, 98, 101, 101, 104, 149, 171, 186, 209, 248, 248, 248, 248, 268, 270, 272, 272, 272, 272, 276, 328, 328, 329, 329, 339, 349], "ζ = 1/4*": [-22, -22, -21, -21, 11, 11, 23, 30, 30, 53, 56, 73, 78, 78, 84, 84, 99, 99, 101, 101, 115, 142, 175, 184, 230, 248, 248, 248, 248, 267, 271, 272, 272, 272, 272, 277, 328, 328, 329, 329, 342, 349], "ζ = 1/2": [-21, -21, -21, -21, 22, 22, 22, 22, 42, 42, 64, 64, 81, 81, 81, 81, 100, 100, 100, 100, 130, 130, 180, 180, 248, 248, 248, 248, 262, 262, 272, 272, 272, 272, 272, 272, 328, 328, 328, 328, 346, 346]}}, "density_of_states": {"bin_width_cm-1": 20, "percent_of_modes": [0, 1, 6, 7, 11, 13, 5, 7, 4, 2, 2, 6, 4, 8, 6, 5, 10, 4], "percent_imaginary": 0.2}, "mean_frequency_cm-1": null, "zero_point_energy_meV_per_atom": null, "vibrational_entropy_J_per_K_mol_atoms": null, "isochoric_heat_capacity_J_per_K_mol_atoms": null}, "ground_state": {"method": "r²SCAN", "program": "our DFT code", "energy_above_hull_meV_per_atom": 0, "magnetic_order_without_4f_moments": "none"}, "notes_on_the_results": {"notes": ["With so small a gap the electrons are smeared by 0.15 eV, as a metal's are, which can put some of them across it.", "The band gap in r²SCAN is too small for Born charges, so the LO–TO splitting is left out near Γ, and the top of each band of modes may be too low. So may the highest frequency, and any gap between the bands may be too wide or not be real.", "There are imaginary modes at 2 of the 4 wavevectors that were calculated. The lowest calculated mode is 23i cm⁻¹ at Γ. It has 62% of its kinetic energy on Zn and 32% on P, and moves the atoms mostly perpendicular to c. So the crystal would probably distort at 0 K, unless zero-point motion prevents it. Heat can make such a structure stable, which harmonic phonons can't show.", "The sums over the modes don't count as values, since they need every mode to be real. With every imaginary mode, which is 0.2% of all, taken as a real one of the same size, the sums over the zone give a mean frequency of 187 cm⁻¹, a zero-point energy of 34.8 meV per atom, and at 298 K an entropy of 32.7 and a heat capacity of 23.0 J/(K·mol of atoms).", "The remaining notes are on the crystal's structure and ground state.", "In r²SCAN, a gap as narrow as this crystal's is often half the real one, or less."]}, "run_times": {"this_property": ["Our DFT code, r²SCAN single point (14 atoms, 200 k-points): 18 s on 4 vCPUs (AMD EPYC).", "Our DFT code, r²SCAN single point, 44 runs: from 13 s (14 atoms, 768 k-points) to 2.2 min (28 atoms, 384 k-points) on 16 vCPUs (AMD EPYC), summing to 36 min.", "phonopy, phonon spectrum and thermal properties from given force constants (14 atoms): 3 s on 4 vCPUs (AMD EPYC).", "phonopy, phonon density of states from given force constants (14 atoms): 2 s on 4 vCPUs (AMD EPYC).", "phonopy, phonon dispersion from given force constants (14 atoms): 2 s on 4 vCPUs (AMD EPYC).", "Together these used 9.5 vCPU-hours."]}}